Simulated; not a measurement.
{"material": "CaSi", "space_group": "Cmcm (63)", "method": "Plane-wave PAW DFT in our DFT code, on a perfect, fully ordered crystal, which may really be disordered, or stable only at another pressure or temperature. The main method, r²SCAN, relaxed it at 0 K within its space group, and searched its primitive cell for a lower electronic or magnetic state. Its Fermi surface is in r²SCAN, PBEsol, LAK (the meta-GGA of Lebeda, Aschebrock and Kümmel) and HSE06, all from that structure and any moments, with no further search. Spin–orbit coupling is left out unless it's named. The interpolated bands were cut into sheets at a row of energies, for a thermal mean at 295 K, and Chambers's formula was summed over the electrons' semiclassical orbits on them, without magnetic breakdown. Except in any section on phonons, the scattering isn't calculated. Every state is assumed to have either the same mean free path λ or the same relaxation time, whose size then cancels from the weak-field Hall coefficient.", "definitions": "The Hall tensor R is that of E = (R B) × J, and is negative for electrons. Its mean is a third of its trace. The Hall density is 1/|eR|, from that mean, and counts the carriers only for a single round pocket. ρλ is the resistivity times an equal path, and its mean is that of the mean conductivity. The Hall mobility is the size of the mean R over the mean resistivity, so in an anisotropic metal it mixes directions. It's left out where the anisotropy is extreme, or puts it above the mobility for every choice of axes. The ballistic conductance is per area of the named plane. x lies along a, y in the plane of a and b, and z at right angles to both.", "tests": "Our tests, as shares of a Hall tensor's largest component (or of 0.5e-10 m³/C, if that is more), for assumed scattering: in the main method, finer meshes and sheets moved about 4,000 metals' tensors at 0 K by a median 0.3%, about one in 100 by over 10%, and the worst by 56%. Our own sum over the triangles stands in for the orbits where the usual sheets failed, where ρλ differs over tenfold between directions, or where the tensors at 0 and 295 K lie very far apart. In PBEsol, VASP with BoltzTraP2 repeated 131 cells of up to 8 atoms within a median 2.5% for equal paths and 5% for equal times, though a tenth were over about 20% off, and the worst 73%. The finer settings moved the mean transverse magnetoresistance at 100 T nm by a median 0.3% of itself and up to 20%, where it's over 0.001%. HSE06's k-mesh is twice as coarse as the others', and neither it nor the phonons' meshes were tested.", "lab_check": "Our Hall coefficients missed their lab check, which was fixed beforehand for equal paths. In 15 nonmagnetic compounds at room temperature, two of them silicides and none an aluminide, the main method's differed from the measured ones by a median 59%, with one sign wrong, and 5 of 14 elements' signs were wrong too. For equal times the compounds' differed by 57%, with no sign wrong. With the phonons' own scattering they differed by 39%, with no sign wrong, in the 14 that gave a value. Most of the measurements are of films or were read off figures, and three doubtful ones were left out. Other studies of three of our worst misses, which we looked for only afterwards, differ from those used by up to tenfold and lie nearer to ours, so these figures may overstate our errors up to twofold.", "series": ["The Ca–Si system: Hall coefficients", "Crystals in Cmcm with 2 Si and 2 X in the primitive cell: Hall coefficients", "Crystals in Cmcm with 2 Ca and 2 X in the primitive cell: Hall coefficients"], "doubts": ["Some of these results are doubtful; see the notes after them."], "with_the_phonons'_scattering": {"method": "The linearised Boltzmann equation was solved at 295 K, at each functional's own 0 K lattice and without spin–orbit coupling, with harmonic phonons and their couplings from density-functional perturbation theory. It leaves out thermal expansion, anharmonicity, defects and all other scattering. The mean free path is ρλ over the resistivity, averaged over three axes.", "by_method": {"r²SCAN": {"Hall_coefficient_1e-10_m3_C": {"field along a": -13.0, "field along b": 12.6, "field along c": 0.17, "mean": -0.081}, "resistivity_uohm_cm": {"along a": 40.0, "along b": 66.4, "along c": 23.4, "mean": 36.2}, "mean_free_path_nm": 8.38, "cell_lengths_A": [4.544, 10.696, 3.901]}, "PBEsol": {"Hall_coefficient_1e-10_m3_C": {"field along a": -9.86, "field along b": 6.34, "field along c": 0.085, "mean": -1.14}, "resistivity_uohm_cm": {"along a": 36.1, "along b": 54.1, "along c": 20.2, "mean": 31.3}, "mean_free_path_nm": 7.61, "Hall_mobility_cm2_V_s": 3.7, "cell_lengths_A": [4.475, 10.651, 3.862]}, "RPBE": {"Hall_coefficient_1e-10_m3_C": {"field along a": -12.1, "field along b": 7.82, "field along c": -0.06, "mean": -1.44}, "resistivity_uohm_cm": {"along a": 39.6, "along b": 63.4, "along c": 23.6, "mean": 36.0}, "mean_free_path_nm": 7.45, "Hall_mobility_cm2_V_s": 4.0, "cell_lengths_A": [4.593, 10.87, 3.93]}}, "the_resistivity's_lab_check": "This method missed its lab check. At room temperature the main method differed from the measured phonon-limited resistivities of 10 compounds by a factor of 1.6 on average (7 too low). Studies of one compound can differ by 70%. It differed from 16 less certain values, most of which include defects' resistance, by a factor of 1.9 on average (15 too low)."}, "Hall_coefficient_at_295_K_for_assumed_scattering_1e-10_m3_C": {"r²SCAN": {"equal_mean_free_paths": {"field along a": -14.0, "field along b": 6.89, "field along c": -0.987, "mean": -2.68}, "equal_relaxation_times": {"field along a": -6.98, "field along b": 16.5, "field along c": 6.2, "mean": 5.23}}, "PBEsol": {"equal_mean_free_paths": {"field along a": -12.2, "field along b": 4.26, "field along c": -0.096, "mean": -2.68}, "equal_relaxation_times": {"field along a": -6.21, "field along b": 10.4, "field along c": 5.5, "mean": 3.25}}, "LAK": {"equal_mean_free_paths": {"field along a": -15.8, "field along b": 9.27, "field along c": 0.087, "mean": -2.15}, "equal_relaxation_times": {"field along a": -6.99, "field along b": 22.3, "field along c": 9.4, "mean": 8.22}}, "HSE06": {"equal_mean_free_paths": {"field along a": -14.6, "field along b": 7.53, "field along c": -0.785, "mean": -2.63}, "equal_relaxation_times": {"field along a": -7.52, "field along b": 17.5, "field along c": 6.85, "mean": 5.6}}}, "its_mean_for_equal_paths": {"sign": "All 4 methods with a value have it negative, though they share that assumption.", "range_across_methods_1e-10_m3_C": 0.53, "as_percent_of_their_mean_size": 21.0, "equal_times_give_the_opposite_sign_in": ["r²SCAN", "PBEsol", "LAK", "HSE06"]}, "by_band_in_r²SCAN_for_equal_paths": {"about": "The bands near the Fermi level, upwards in energy, but for those with next to no part. Two that a screw axis sticks together on a face of the zone count as one.", "bands": [{"percent_of_the_conductivity": 54.8, "part_of_the_mean_Hall_coefficient_1e-10_m3_C": 5.97}, {"percent_of_the_conductivity": 45.2, "part_of_the_mean_Hall_coefficient_1e-10_m3_C": -8.65}]}, "magnetoresistance": {"about": "The rise of the resistivity in a field, in % and to no finer than 0.001, for equal paths. It depends only on the field times the path. A mean is over fields and currents along x, y and z. These values have no lab check.", "transverse_mean": {"r²SCAN": {"100 T nm": 0.71, "1000 T nm": 37.0}, "PBEsol": {"100 T nm": 0.69, "1000 T nm": 34.0}, "LAK": {"100 T nm": 0.77, "1000 T nm": 42.0}, "HSE06": {"100 T nm": 0.68, "1000 T nm": 38.0}}, "longitudinal_mean": {"r²SCAN": {"100 T nm": 0.26, "1000 T nm": 9.0}, "PBEsol": {"100 T nm": 0.27, "1000 T nm": 9.8}, "LAK": {"100 T nm": 0.29, "1000 T nm": 9.8}, "HSE06": {"100 T nm": 0.26, "1000 T nm": 9.3}}, "in_r²SCAN_at_100_T_nm": {"field along x": {"current along x": 0.2, "current along y": 0.8, "current along z": 0.43}, "field along y": {"current along x": 1.1, "current along y": 0.45, "current along z": 0.76}, "field along z": {"current along x": 0.41, "current along y": 0.76, "current along z": 0.11}}}, "Fermi_surface": {"r²SCAN": {"rho_lambda_1e-16_ohm_m2": {"along a": 31.5, "along b": 53.3, "along c": 21.6, "mean": 31.0}, "mean_speed_1e5_m_s": 4.67, "ballistic_conductance_1e15_S_m2": {"(001)": 0.302, "(100)": 0.229, "(010)": 0.16, "(110)": 0.228, "(101)": 0.279, "(011)": 0.289, "(111)": 0.273}}, "PBEsol": {"rho_lambda_1e-16_ohm_m2": {"along a": 26.9, "along b": 43.2, "along c": 18.4, "mean": 26.2}, "mean_speed_1e5_m_s": 4.41, "ballistic_conductance_1e15_S_m2": {"(001)": 0.356, "(100)": 0.268, "(010)": 0.192, "(110)": 0.27, "(101)": 0.329, "(011)": 0.341, "(111)": 0.322}}, "LAK": {"rho_lambda_1e-16_ohm_m2": {"along a": 34.5, "along b": 61.9, "along c": 25.3, "mean": 35.5}, "mean_speed_1e5_m_s": 4.61, "ballistic_conductance_1e15_S_m2": {"(001)": 0.26, "(100)": 0.207, "(010)": 0.14, "(110)": 0.204, "(101)": 0.244, "(011)": 0.249, "(111)": 0.238}}, "HSE06": {"rho_lambda_1e-16_ohm_m2": {"along a": 32.1, "along b": 55.5, "along c": 23.8, "mean": 32.9}, "mean_speed_1e5_m_s": 5.34, "ballistic_conductance_1e15_S_m2": {"(001)": 0.278, "(100)": 0.222, "(010)": 0.155, "(110)": 0.221, "(101)": 0.262, "(011)": 0.267, "(111)": 0.256}}}, "at_0_K": {"Hall_coefficient_1e-10_m3_C": {"r²SCAN": {"equal_mean_free_paths": {"field along a": -13.5, "field along b": 6.98, "field along c": -1.73, "mean": -2.76}, "equal_relaxation_times": {"field along a": -6.87, "field along b": 16.5, "field along c": 5.96, "mean": 5.19}}}, "largest_change_of_a_component_with_finer_meshes_and_sheets_in_r²SCAN": {"equal_mean_free_paths": {"1e-10_m3_C": 0.012, "percent_of_the_largest_component": 0.1}, "equal_relaxation_times": {"1e-10_m3_C": 0.017, "percent_of_the_largest_component": 0.1}}}, "second_code": {"method": "VASP 6.6.1's PBEsol bands on the same structure, interpolated by BoltzTraP2 and summed at 295 K by our own code. That interpolation converges slowly where bands cross, so its values on a coarser mesh are given too.", "Hall_coefficient_1e-10_m3_C_from_8856_distinct_k_points": {"equal_mean_free_paths": {"field along a": -11.7, "field along b": 4.58, "field along c": -0.455, "mean": -2.52}, "equal_relaxation_times": {"field along a": -5.14, "field along b": 11.1, "field along c": 5.53, "mean": 3.82}}, "Hall_coefficient_1e-10_m3_C_from_3906_distinct_k_points": {"equal_mean_free_paths": {"field along a": -11.6, "field along b": 4.7, "field along c": -0.572, "mean": -2.48}, "equal_relaxation_times": {"field along a": -4.79, "field along b": 11.3, "field along c": 5.57, "mean": 4.02}}, "largest_difference_from_dft's_PBEsol_as_percent_of_its_largest_component": {"equal_mean_free_paths": 4.1, "equal_relaxation_times": 10.0}}, "copper_calculated_likewise": {"Hall_coefficient_at_295_K_1e-10_m3_C": {"with_the_phonons'_scattering": {"r²SCAN": -0.399, "PBEsol": -0.389, "RPBE": -0.477}, "equal_mean_free_paths": {"r²SCAN": -0.357, "PBEsol": -0.358, "LAK": -0.35, "HSE06": -0.375}, "equal_relaxation_times": {"r²SCAN": -0.452, "PBEsol": -0.453, "LAK": -0.444, "HSE06": -0.472}}, "transverse_magnetoresistance_at_100_T_nm_percent": {"r²SCAN": 0.027, "PBEsol": 0.027, "LAK": 0.027, "HSE06": 0.028}}, "structure_in_r²SCAN": {"conventional_cell": {"lengths_A": [4.5438, 10.6964, 3.9006], "angles_deg": [90.0, 90.0, 90.0]}, "primitive_vectors_A": [[2.2719, -5.3482, 0.0], [2.2719, 5.3482, 0.0], [0.0, 0.0, 3.9006]], "fractional_sites": [["Ca", 0.1384, 0.8616, 0.75], ["Ca", 0.8616, 0.1384, 0.25], ["Si", 0.4314, 0.5686, 0.75], ["Si", 0.5686, 0.4314, 0.25]]}, "notes_on_the_results": {"doubts": ["The mean Hall coefficient's sign depends on the scattering: r²SCAN's for equal paths is the opposite of that for equal times, and so may be wrong.", "In r²SCAN its bands' parts of the mean Hall coefficient for equal paths nearly cancel, so unequal scattering could change even its sign.", "In r²SCAN its ρλ differs 2.5-fold between directions, so a polycrystal's Hall coefficient can lie far from this mean."]}, "run_times": ["r²SCAN relaxation of the crystal, with a search for lower electronic states, in our DFT code (4 atoms): 98 s on 16 vCPUs (AMD EPYC).", "r²SCAN Fermi sheets at 295 K, with their orbits in a magnetic field, in our DFT code (4 atoms): 27 s on 16 vCPUs (AMD EPYC).", "r²SCAN Fermi sheets at 0 K, with their orbits in a magnetic field, in our DFT code, 2 runs (4 atoms): 12 to 25 s each on 16 vCPUs (AMD EPYC).", "PBEsol Fermi sheets at 295 K, with their orbits in a magnetic field, in our DFT code (4 atoms): 17 s on 16 vCPUs (AMD EPYC).", "LAK Fermi sheets at 295 K, with their orbits in a magnetic field, in our DFT code (4 atoms): 37 s on 16 vCPUs (Intel Xeon).", "HSE06 Fermi sheets at 295 K, with their orbits in a magnetic field, in our DFT code (4 atoms): 78 s on 16 vCPUs (Intel Xeon).", "r²SCAN phonons and their Hall coefficient, in our DFT code (4 atoms): 892 s on 32 vCPUs (Intel Xeon).", "PBEsol relaxation of the crystal, with a search for lower electronic states, in our DFT code (4 atoms): 49 s on 32 vCPUs (AMD EPYC).", "PBEsol phonons and their Hall coefficient, in our DFT code (4 atoms): 514 s on 32 vCPUs (Intel Xeon).", "RPBE relaxation of the crystal, with a search for lower electronic states, in our DFT code (4 atoms): 60 s on 32 vCPUs (AMD EPYC).", "RPBE phonons and their Hall coefficient, in our DFT code (4 atoms): 1,419 s on 32 vCPUs (AMD EPYC 9755)."]}